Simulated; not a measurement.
{"formula": "CrAl3", "space_group": "Pmmn", "property": "altermagnetism and spin splitting", "method": {"name": "r²SCAN", "program": "dft", "known_error": "Its classing of a given order agreed with a second analysis for all 137 antiferromagnets in our tests, so it is as sure as the calculated order and structure."}, "notes": ["The remaining notes are on the crystal's structure and ground state.", "r²SCAN puts the magnetic metals Cr, Fe and Co too low in energy beside many of their compounds, so one that has been made can seem unstable, most of all where that element is among its competing phases.", "r²SCAN can give a metal moments that are too large, or that the real one lacks, and can choose the wrong order."], "caution": "The crystal's structure or ground state is in some doubt; see the notes after the results.", "values": {"is_altermagnet": false, "largest_spin_moment_within_a_sphere_μB": 2.8, "best_other_order_less_best_altermagnet_meV_per_magnetic_atom": -185}, "structure": {"origin_choice": 2, "cell": {"a": 5.4, "b": 13.474, "c": 4.854}, "sites": [["Cr", "2a", 0.25, 0.25, 0.0376], ["Cr", "4e", 0.25, 0.5819, 0.6529], ["Al", "2b", 0.25, 0.75, 0.9617], ["Al", "4e", 0.25, 0.0837, 0.3436], ["Al", "4f", 0.0027, 0.25, 0.5292], ["Al", "8g", 0.0006, 0.5841, 0.1542]], "relaxed_in": "r²SCAN", "starting_structure": "a calculated one from the Alexandria database"}, "ground_state": {"method": "r²SCAN", "program": "dft", "energy_above_hull_meV_per_atom": 22, "magnetic_order": "antiferromagnetic"}, "notes_on_the_results": {"notes": ["In the calculated order, spins are parallel out to 4.53 Å, and opposed in all of the Cr1–Cr2 pairs at 4.85 Å and in all of the Cr2–Cr2 pairs at 4.85 Å. An element's sites are numbered as they come in the structure. The real crystal's pattern can be another.", "It isn't an altermagnet, since a translation takes one spin's atoms to the other's, which makes the two spins' bands the same at every k-point. Of the orders that were searched, the best altermagnet lies 185 meV per Cr higher. That compares the best order of each sort on the structure and k-points of the search's rougher runs, and so leaves out what each gains by relaxing.", "The remaining notes are on the crystal's structure and ground state.", "The crystal lies 22 meV per atom above another structure of this formula, one from the Materials Project in space group I4/mmm."]}}